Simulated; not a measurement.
{"formula": "Er3Al5O12", "space_group": "Ia-3d", "property": "sound speeds, the Debye temperature, and rough estimates of the thermal conductivity", "method": {"name": "Christoffel's equation for sound, starting from the crystal as relaxed in RPBE", "program": "dft", "run_in": "RPBE", "by_quantity": ["Debye temperature, longitudinal speed of sound, transverse speed of sound: RPBE, from the elastic constants"], "in_general": "The elastic constants, from strained cells in the ground state's own method, give the speeds and the Debye temperature. Cahill's model gives the conductivity of a glass, and Slack's formula a rough one for the crystal, with no scattering calculated and the anharmonicity guessed from Poisson's ratio. In our test on 51 measured crystals, with r²SCAN's elastic constants, Slack's was typically off by a factor of 2.6, either way. The ground state's own program gives the stresses. Our own scripts fit the elastic constants to them, and apply the published formulas.", "caveats": ["Our PAW files hold the 4f electrons of Er in the core, as those of a trivalent ion, so its 4f moments and levels are left out unless a method treats that shell by name."]}, "values": {"longitudinal_sound_speed_of_a_polycrystal_in_km/s": 6.93, "shear_sound_speed_of_a_polycrystal_in_km/s": 4.04, "Debye_mean_of_the_sound_speeds_in_km/s": 4.48, "highest_sound_speed_in_any_direction_in_km/s": 6.99, "lowest_sound_speed_in_any_direction_in_km/s": 3.92, "acoustic_impedance_of_a_polycrystal_in_MRayl": 42.5, "Debye_temperature_from_the_elastic_constants_in_K": 596, "least_lattice_thermal_conductivity_at_300_K_by_Cahill's_model_in_W/(m_K)": 1.33, "lattice_thermal_conductivity_at_300_K_by_Slack's_formula_in_W/(m_K)": 5.3}, "structure": {"cell": {"a": 12.15}, "sites": [["Er", "24c", 0.125, 0, 0.25], ["Al", "16a", 0, 0, 0], ["Al", "24d", 0.375, 0, 0.25], ["O", "96h", 0.0296, 0.0508, 0.6497]], "relaxed_in": "RPBE", "starting_structure": "a measured one from the Crystallography Open Database"}, "notes_on_the_results": {"notes": ["Sound, from the elastic constants by the DFT code's RPBE: in a polycrystal 6.93 km/s lengthwise and 4.04 in shear, from a bulk modulus of 161 GPa, a shear modulus of 100 GPa and a density of 6.14 g/cm³. Its acoustic impedance is 42.5 MRayl.", "The three waves' speeds in km/s are 6.84, 4.12 and 4.12 along a. Over all directions they range from 3.92 to 6.99.", "Debye temperature: 596 K, from a mean speed of 4.48 km/s, which is over the single crystal's directions and weights the slowest waves most.", "Cahill's model gives 1.33 W/(m K) at 300 K for the conductivity that its lattice would have as a glass, which is roughly the least that it could have.", "Slack's formula gives 5.3 W/(m K) at 300 K, for 80 atoms in the primitive cell and a Grüneisen parameter of 1.46, which is only guessed from Poisson's ratio, 0.24. No scattering of phonons was calculated."]}, "run_times": {"this_calculation": ["RPBE relaxation in a fixed cell for the elastic constants, 2 runs (80 atoms, 3×3×3 k-mesh): 97 s (6 steps) and 1.8 min (5 steps) on 16 vCPUs."]}}